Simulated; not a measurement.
{"formula": "TlPdIO6", "space_group": "P312", "property": "electric field gradients and quadrupole couplings", "method": {"name": "r²SCAN", "program": "dft", "known_error": "In our tests on 74 crystals, 83 quadrupole couplings of various elements lay typically 10% from the measured ones, and within 25% four times in five, though small ones can be far off."}, "notes": ["The gradients are for atoms at rest. Vzz is the tensor's principal value of largest size. A coupling is the size of eQVzz/h, for the isotope's tabulated quadrupole moment Q (Stone, IAEA, INDC(NDS)-0833, 2021).", "Spin–orbit coupling is left out, which can move the gradients at and beside Tl and I. In our tests it moved some heavy elements' by next to nothing, and Bi's in Bi₂Se₃ by over half.", "We haven't compared a gradient at Tl with measurement, so the known error doesn't cover it.", "The remaining notes are on the crystal's structure and ground state.", "In our tests on compounds of Rh, Ir, Pd, Pt or Au with oxygen or a halogen, the gap in r²SCAN was typically 30 to 50% narrower than HSE06's, which may itself be too wide."], "values": {"sites": {"Tl": {"Vzz_1e21_V_per_m2": -12.1, "asymmetry": 0.0}, "Pd": {"Vzz_1e21_V_per_m2": null}, "I": {"Vzz_1e21_V_per_m2": 5.93, "asymmetry": 0.0, "Vzz_axis": "along c", "isotope": "127I", "quadrupole_coupling_size_MHz": 98.6, "highest_NQR_line_MHz": 29.6}, "O": {"Vzz_1e21_V_per_m2": -15.0, "asymmetry": 0.61, "isotope": "17O", "quadrupole_coupling_size_MHz": 9.29, "highest_NQR_line_MHz": 2.62}}}, "structure": {"cell": {"a": 5.158, "c": 6.268}, "sites": [["Tl", "1a", 0, 0, 0], ["Pd", "1d", "1/3", "2/3", 0.5], ["I", "1f", "2/3", "1/3", 0.5], ["O", "6l", 0.3777, 0.0148, 0.6714]], "relaxed_in": "r²SCAN", "starting_structure": "a calculated one from the Alexandria database"}, "ground_state": {"method": "r²SCAN", "program": "dft", "energy_above_hull_meV_per_atom": 61, "magnetic_order": "none"}, "notes_on_the_results": {"notes": ["In 10²¹ V/m², Vzz comes out as +0.85 (asymmetry 0.00) at Pd. That isn't given as a value, since it's what is left of large parts that cancel, on which our codes have disagreed.", "By Löwdin's projections, I's p orbital along the axis of Vzz holds 0.82 electrons, and the two across it 0.85 each on average. These counts move charge from anions to cations, so they compare only between sites with like neighbours, and to about 0.03 electron. In our tests an imbalance of under 0.2 electron followed the gradient poorly."]}, "run_times": {"this_property": ["r²SCAN single point with electric field gradients (9 atoms, 294 k-points): 13 s on 4 vCPUs (Intel Xeon).", "r²SCAN single point (9 atoms, 294 k-points): 20 s on 4 vCPUs (Intel Xeon).", "Together these used 2.2 vCPU-minutes."]}}